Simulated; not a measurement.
{"formula": "LiCuIn2Te4", "space_group": "I-4", "property": "refractive index and optical absorption", "method": {"name": "r²SCAN+rVV10 by independent particles, moved to HSE06's gap, without excitons, local fields, phonons or spin–orbit coupling", "program": "dft", "known_error": "In our tests on 54 crystals with direct gaps over 1.2 eV, it missed the refractive index measured below the gap by 3% on average, while Abbe numbers were about a quarter too high, and absorption near the edge was often only half the measured."}, "notes": ["The onsets share the error of HSE06's gap. In our tests on 80 compounds of Cu or Ag, HSE06 missed the measured gap by 0.35 eV on average, and was usually too narrow.", "The remaining notes are on the crystal's structure and ground state.", "r²SCAN+rVV10 puts Cu's and Ag's filled d levels too high, so such a compound's gap is typically 0.6 to 1.1 eV too narrow, and can close.", "With spin–orbit coupling a gap in r²SCAN+rVV10 is usually too narrow, so it needn't be nearer the real one than the gap without."], "caution": "Some of these results are doubtful; see the notes after them.", "values": {"refractive_index_at_long_wavelengths": 2.86, "electronic_permittivity": 8.18, "refractive_index_at_589_nm": 3.45, "refractive_index_at_589_nm_by_polarisation": {"across c": 3.49, "along c": 3.36}, "birefringence_at_long_wavelengths": 0.054, "birefringence_at_589_nm": 0.124, "abbe_number": null, "onset_of_direct_absorption_at_1_per_μm_eV": 1.61, "onset_above_band_gap_eV": 0.03, "onset_of_direct_absorption_at_10_per_μm_eV": 2.33, "direct_absorption_at_589_nm_per_μm": 5.8, "efficiency_of_an_ideal_solar_cell_0.5_μm_thick_by_direct_absorption_percent": 29.3}, "structure": {"cell": {"a": 6.281, "c": 12.6}, "sites": [["Li", "2a", 0, 0, 0], ["Cu", "2c", 0, 0.5, 0.25], ["In", "2b", 0, 0, 0.5], ["In", "2d", 0, 0.5, 0.75], ["Te", "8g", 0.2273, 0.2592, 0.129]], "relaxed_in": "r²SCAN+rVV10", "starting_structure": "a calculated one from the Materials Project"}, "ground_state": {"method": "r²SCAN+rVV10", "program": "dft", "energy_above_hull_meV_per_atom": 6, "magnetic_order": "none"}, "notes_on_the_results": {"notes": ["Every transition is moved up by 0.53 eV, which makes the least direct gap 1.58 eV, as in HSE06. That is also its band gap.", "The transition across r²SCAN+rVV10's least direct gap, at Γ, is allowed: its Kane energy 2|p|²/m is 7.43 eV, as a mean over polarisations (7.8 across c and 6.6 along c). That is summed over the 3 transitions within about 0.03 eV of the lowest.", "The polarisations' onsets lie close together: their spread, from where one reaches 1 per μm to where all do, is 0.01 eV.", "Up to 9 eV, the mean ε₂, smoothed by 0.1 eV, has peaks of 9.8 at 2.6 eV and 11 at 4.4 eV.", "Light of 589 nm lies above the direct gap, so the index there is the real part of a complex one, which we haven't tested and which can change fast with the wavelength. The mean index rises by 0.5866 from 656 to 486 nm, for an Abbe number of 4.2, which doesn't count, since the crystal absorbs at or near those wavelengths.", "Sunlight (AM1.5G) offers 26.2 mA/cm² above the band gap of 1.58 eV, of which a film 500 nm thick on a mirror, with no reflection at its front, absorbs 24.9. With only the radiative loss of a perfect absorber with that gap, a film's efficiency would be 29.3%.", "Spin–orbit coupling, which is left out, narrows the least direct gap by 0.27 eV, and may move the onsets by as much. The absorption at 589 nm could then be much stronger."]}, "run_times": {"this_property": ["HSE06 single point with band energies (8 atoms, 75 k-points, bands at 4 k-points): 22 s on 16 vCPUs (AMD EPYC).", "r²SCAN+rVV10 single point with independent-particle optics (8 atoms, 75 k-points, 100 bands, k·p interpolation between the k-points): 30 s on 4 vCPUs (Intel Xeon).", "r²SCAN+rVV10 single point with independent-particle optics (8 atoms, 75 k-points, 1 k-point for the optics, 14 empty bands): 32 s on 4 vCPUs (Intel Xeon).", "Together these used 10 vCPU-minutes."]}}